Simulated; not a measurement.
{"formula": "RhPdZnSn", "space_group": "F-43m", "property": "plasma frequency and Fermi velocity", "method": {"name": "r²SCAN", "program": "The DFT code and BoltzTraP2 26.3.1", "known_error": "In our tests on 28 metals, its plasma frequencies missed the measured ones by 13% in the median and were mostly too high, most of all in the magnets Fe and FeSn, at 1.7 and 2.6 times the measured."}, "notes": ["BoltzTraP2 interpolated the bands from 120 irreducible k-points. The sums over the Fermi surface are at 300 K, without spin–orbit coupling. The plasma frequency is Drude's, unscreened. All electrons are taken to have one mean free path λ, which isn't calculated. Correlations that make electrons heavier are left out."], "values": {"plasma_frequency_eV": 6.64, "rms_fermi_velocity_1e5_m_per_s": 7.21, "resistivity_times_mean_free_path_1e-16_ohm_m2": 8.5}, "structure": {"cell": {"a": 6.274}, "sites": [["Rh", "4a", 0, 0, 0], ["Pd", "4b", 0.5, 0.5, 0.5], ["Zn", "4c", 0.25, 0.25, 0.25], ["Sn", "4d", 0.75, 0.75, 0.75]], "relaxed_in": "r²SCAN", "starting_structure": "a calculated one from the Alexandria database"}, "ground_state": {"method": "r²SCAN", "program": "dft", "energy_above_hull_meV_per_atom": 85, "magnetic_order": "none"}, "notes_on_the_results": {"notes": ["On their own k-mesh, these sums have 0.50 states per eV and atom at the Fermi level."]}, "run_times": {"this_property": ["r²SCAN single point with band energies, 3 runs (4 atoms, 9×9×9 k-mesh): from 12 s (bands at 56 k-points) to 25 s (bands at 320 k-points) on 4 vCPUs (Intel Xeon), summing to 52 s.", "BoltzTraP2, band interpolation and Boltzmann transport, 2 runs (4 atoms, 3 bands): 11 s (56 irreducible k-points) and 12 s (120 irreducible k-points) on 4 vCPUs (AMD EPYC).", "Together these used 5.0 vCPU-minutes."]}}